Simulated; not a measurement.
{"property": "core-level binding energies and their shifts (XPS)", "surface": "hydroxylated monoclinic HfO₂(-111), with 2.3 terminal OH and 2.3 bridging OH per nm²", "species": "SiMe3(OH) (hydroxytrimethylsilane), adsorbed whole. Its O is bonded to 1 Hf of the surface. It donates 1 hydrogen bond.", "structure_from": "r²SCAN+rVV10 in our DFT code relaxed it, after a search with a learned potential. It's the lowest structure found in which the adsorbate stays whole, and its reactions, which may lead lower, weren't searched for. In that functional it lies at -1.58 eV from the clean slab and the free adsorbate.", "series": ["Core levels after adsorption of trimethylsilyl compounds, Me3SiX, on hydroxylated monoclinic HfO₂(-111), with 2.3 terminal OH and 2.3 bridging OH per nm², changing the group X", "Core levels after adsorption of SiMe3(OH) on hydroxylated crystalline oxides, changing the oxide", "Core levels after adsorption of SiMe3(OH) on the metals, nitrides and oxides that meet in selective deposition, changing the surface", "Core levels after adsorption of SiMe3(OH) on monoclinic HfO₂(-111), changing how the surface is ended"], "slab": "The slab was cut from the bulk crystal, with 3 trilayers, of which the lowest is held. Water was split on it, at places that were sought with the learned potential PET-MAD and ranked in r²SCAN+rVV10. Its back has the same ending, which is held too. Here its cell has 22 H, 79 O, 36 Hf, Si and 3 C in all, on 1.31 nm², which makes 0.76 of the added species per nm². A terminal OH can lean over to bridge two Hf at almost no change of energy, so an adsorbate can move it. On the like face of ZrO₂ every OH is bridging.", "definition": "A binding energy is the energy that takes one electron out of that atom's core shell, with the other electrons relaxed and the nuclei held, as in the main line of an X-ray photoelectron spectrum (XPS). It counts from the clean face's vacuum level, with the substrate's own lines held where they are on the clean face, as spectra are aligned in practice. A measured spectrum counts from the sample's Fermi level, and so lies several eV lower, so it's the distances between the lines here, the substrate's included, that compare with one. A shift is this line less the other, so that a positive one is a higher binding energy. Its initial-state part is the change in the depth of the shell's Kohn–Sham level without a hole, and its final-state part is the rest, which is negative where the hole is better screened. Satellites, multiplets and vibrations are left out.", "method": "Plane-wave PAW DFT in VASP 6.6.1, in r²SCAN, HSE06 and PBEsol, all on that one structure, with a cutoff of 450 eV, real-space projectors, Gaussian smearing of 0.05 eV, the Γ point, and the Coulomb kernel cut off across the vacuum. The PAW files are H, O, Hf_sv_GW, Si_GW and C. Each energy is the difference of two self-consistent total energies, with and without the hole (ΔSCF). The hole is spherical and has no spin, and the rest of the core is frozen. The runs have no spin. The electron leaves the slab. Our own classical correction turns the thin slab, with a hole in every cell, into a thick solid with one hole. It treats the hole as a charge in a layered dielectric (after Komsa and Pasquarello, Phys. Rev. Lett. 110, 095505, 2013), whose permittivity is the slab's own answer to a field in r²SCAN. With a hole the bands' fillings are held, with few or no empty bands, so VASP's warnings of too few bands and of their order are expected. The energy is minimised until a step gains under 3 meV, or for at most 16 steps (twice, if those still gain over 30), in PBEsol from the ground state's orbitals, and then in each other functional from the last one's. That aims at the state which grows out of the ground state, though where the hole pulls an empty level down, electrons can drift into it. Charges are Bader's, from critic2, and count the hole's own. They're only a rough guide to a shift, since a hole makes its atom's basin swell, and the border between two atoms of one element moves easily. So a species' gain of Bader electrons overstates what the hole draws from the slab, most of all where its atom is bonded to the surface. A bond here is a distance within about 0.4 Å of the sum of two covalent radii.", "scale": "The calculation gives only differences, so each functional is made to match one measured line of each element, which no shift depends on: Si 2p3/2 at 107.1 eV in SiH4 gas (our estimate from the 107.3 eV that Ozaki et al., 2016 give for Si 2p, which we take for the doublet's centre); O 1s at 539.9 eV in H2O gas (as given by Ozaki et al., 2016); C 1s at 290.84 eV in CH4 gas (as given by Wang and Chong, 2025); Hf 4f7/2 at 14.2 eV from the Fermi level in hafnium (as given by the X-Ray Data Booklet), with HSE06 made to match r²SCAN on HfCl4 gas instead. ", "known_errors": "Our lab check was on OH, water and small molecules on oxides, half of them on TiO₂. r²SCAN missed 14 measured shifts between two lines of one element in one sample by 0.30 eV on average, or 11% of their mean size (HSE06 by 0.31 eV and PBEsol by 0.29 eV), and by 1.1 at most, and had the right sign in 14 of the 14 of 0.2 eV or more. It missed 4 distances between lines of unlike elements by 0.34 eV on average, or 0.16% (HSE06 by 0.26 eV and PBEsol by 0.53 eV), and by 0.5 at most. That met our own marks. It had no case like this one, with such a species on this sort of substrate, so these values' errors may be larger. A transition metal's own line in a compound is less sure: r²SCAN missed 6 measured shifts of Ti, Cr, Fe and Co between gases by 0.45 eV on average, or 18% (HSE06 by 0.30 eV). The scale of Hf is set in a metallic crystal, and carries over to other materials less well. On such scales r²SCAN's binding energies of gases were off from measurements by -0.1 to +0.1 eV for Sn, -1.2 to -0.3 eV for Ti, -1.1 to -0.3 eV for Cr, +0.3 to +0.4 eV for Fe and +0.2 to +0.9 eV for Co (at most 0.3%), and no other element was tested. A distance between such a line and another element's has that error too, and shifts between like compounds should be surer. On the molecules by which we chose the PAW files, r²SCAN's shifts differed on average from those of all-electron PySCF, whose whole core relaxes, by 0.18 eV for Si (7%; 6 molecules; 0.11 eV in the final-state part alone), 0.03 eV for O (2%; 8 molecules; 0.05 eV in the final-state part alone), 0.05 eV for C (1%; 10 molecules; 0.03 eV in the final-state part alone) and 0.04 eV for Hf (2%; 3 molecules; 0.25 eV in the final-state part alone). In tests on a few insulators and semiconductors, a line moved by 0.03 eV on average and 0.16 at most with the holes twice as far apart, at the same coverage (21 holes, in PBEsol); by 0.03 eV on average and 0.10 at most with a thicker slab (9 holes, in PBEsol); by 0.01 eV on average and 0.08 at most with a finer k-mesh (15 holes, in PBEsol); by 0.03 eV on average and 0.13 at most with a cutoff of 600 eV and exact projectors (9 holes, in r²SCAN). Between our thin slabs of one compound, the distance of the substrate's own lines from each other varies by up to about 0.4 eV (0.7 in SrTiO₃). No shift of a surface species from a free molecule was checked against measurements, and such a one also has the error of the face's vacuum level. The lines are for this coverage, and include the field of the species in the other cells. In three PBEsol tests outside metals, a quarter of the coverage moved a line by 0.14 to 0.37 eV, or 14 to 27% of the species' change to the vacuum level. A line also depends on its structure: bonds 0.02 Å shorter moved one molecule's Hf 4f by 0.22 eV.", "substrate": {"about": "Its own lines are of a hole on one atom near the clean slab's middle, which is only 5 Å under its outermost atoms, moved by their initial-state shifts to the mean of that element's atoms there.", "binding_energy_eV": {"Hf 4f7/2": {"r²SCAN": 21.33, "HSE06": 21.31, "PBEsol": 20.97}, "O 1s": {"r²SCAN": 535.2, "HSE06": 535.2, "PBEsol": 535.35}}, "standard_deviation_of_those_atoms'_levels_in_r²SCAN_eV": {"Hf": 0.05, "O": 0.21}, "electronic_permittivity_in_the_slab's_middle_in_r²SCAN": 4.5, "change_of_the_vacuum_level_from_the_clean_face's_in_r²SCAN_eV": -0.49}, "lines": [{"line": "Si 2p3/2", "atom": "Si1", "which_is": "Si in SiMe3(OH), bonded to O and 3 C", "atoms_like_it_with_itself": 1, "bond_lengths_ang": {"O": [1.68], "C": [1.86, 1.86, 1.86]}, "height_over_the_clean_face's_outermost_heavy_atom_ang": 1.9, "binding_energy_eV": {"r²SCAN": 106.2, "HSE06": 106.24, "PBEsol": 106.13}, "shifts": [{"from": "free SiMe3(OH)'s Si bonded to O and 3 C", "eV": {"r²SCAN": -0.28, "HSE06": -0.26, "PBEsol": -0.33}, "initial-state_part_in_r²SCAN_eV": 0.78, "final-state_part_in_r²SCAN_eV": -1.06}], "in_r²SCAN": {"bader_charge_without_and_with_the_hole_e": [2.9, 2.2], "species'_gain_of_bader_electrons_with_the_hole": 0.11, "correction_for_the_hole's_images_already_included_eV": 2.91}}, {"line": "O 1s", "atom": "O2", "which_is": "O in SiMe3(OH), bonded to H and Si, and to Hf of the surface", "atoms_like_it_with_itself": 1, "bond_lengths_ang": {"H": [1.02], "Si": [1.68], "surface Hf": [2.26]}, "hydrogen_bonds": ["donated to O, 1.54 Å from the H"], "height_over_the_clean_face's_outermost_heavy_atom_ang": 0.4, "binding_energy_eV": {"r²SCAN": 537.14, "HSE06": 537.12, "PBEsol": 537.11}, "shifts": [{"from": "the substrate's own line", "eV": {"r²SCAN": 1.94, "HSE06": 1.92, "PBEsol": 1.76}, "initial-state_part_in_r²SCAN_eV": 0.69, "final-state_part_in_r²SCAN_eV": 1.25}, {"from": "free SiMe3(OH)'s O bonded to H and Si", "eV": {"r²SCAN": -0.99, "HSE06": -0.97, "PBEsol": -1.03}, "initial-state_part_in_r²SCAN_eV": 0.84, "final-state_part_in_r²SCAN_eV": -1.83}], "in_r²SCAN": {"bader_charge_without_and_with_the_hole_e": [-1.51, -0.9], "species'_gain_of_bader_electrons_with_the_hole": 0.18, "correction_for_the_hole's_images_already_included_eV": 2.7}}, {"line": "C 1s", "atom": "C3", "which_is": "C in SiMe3(OH), bonded to 3 H and Si", "atoms_like_it_with_itself": 3, "bond_lengths_ang": {"H": [1.09, 1.09, 1.09], "Si": [1.86]}, "height_over_the_clean_face's_outermost_heavy_atom_ang": 2.1, "binding_energy_eV": {"r²SCAN": 289.38, "HSE06": 289.43, "PBEsol": 289.39}, "shifts": [{"from": "free SiMe3(OH)'s C bonded to 3 H and Si", "eV": {"r²SCAN": -0.48, "HSE06": -0.45, "PBEsol": -0.53}, "initial-state_part_in_r²SCAN_eV": 0.59, "final-state_part_in_r²SCAN_eV": -1.07}], "in_r²SCAN": {"bader_charge_without_and_with_the_hole_e": [-0.74, -1.39], "species'_gain_of_bader_electrons_with_the_hole": 0.08, "range_of_the_like_atoms'_initial-state_shifts_from_this_one_eV": [-0.08, 0.07], "correction_for_the_hole's_images_already_included_eV": 2.91}}, {"line": "Hf 4f7/2", "atom": "Hf4", "which_is": "surface Hf bonded to 6 O, and to O of the species", "atoms_like_it_with_itself": 1, "bond_lengths_ang": {"O": [2.07, 2.12, 2.14, 2.15, 2.17, 2.26], "species O": [2.26]}, "height_over_the_clean_face's_outermost_heavy_atom_ang": -1.8, "binding_energy_eV": {"r²SCAN": 21.52, "HSE06": 21.51, "PBEsol": 21.15}, "shifts": [{"from": "the substrate's own line", "eV": {"r²SCAN": 0.19, "HSE06": 0.21, "PBEsol": 0.18}, "initial-state_part_in_r²SCAN_eV": 0.13, "final-state_part_in_r²SCAN_eV": 0.06}], "in_r²SCAN": {"bader_charge_without_and_with_the_hole_e": [2.68, 2.82], "correction_for_the_hole's_images_already_included_eV": 2.36}}], "agreement_of_the_functionals": {"shifts_whose_sign_they_agree_on": 5, "shifts_whose_sign_they_disagree_on": 0, "their_mean_span": "0.08 eV, or 11% of the shifts' mean size"}, "clean_face's_top_atoms'_binding_energies_in_r²SCAN_eV": ["O bonded to H and Hf, 0.0 Å deep: 535.96", "Hf bonded to 7 O, 1.9 Å deep: 21.28", "Hf bonded to 7 O, 2.2 Å deep: 21.59", "O bonded to H and 2 Hf, 0.6 Å deep: 536.22", "O bonded to 3 Hf, 1.3 Å deep: 534.75", "O bonded to 3 Hf, 1.2 Å deep: 535.15", "Hf bonded to 6 O, 1.9 Å deep: 21.52", "O bonded to 4 Hf, 2.8 Å deep: 535.51", "O bonded to 3 Hf, 2.0 Å deep: 534.75", "O bonded to 3 Hf, 1.7 Å deep: 535.11", "O bonded to 3 Hf, 3.2 Å deep: 535.19"], "structure": {"about": "In Å, with z along the outward normal. The atoms with lines are numbered, and the rest of the species and the slab's nearest atoms follow.", "cell_ang": [[11.87, 0.0, 0.0], [-4.945, 11.033, 0.0], [0.0, 0.0, 25.0]], "atoms": ["Si1 0.00 0.00 0.00", "O2 0.44 -0.44 -1.56", "C3 0.00 1.86 0.15", "Hf4 -0.22 -0.24 -3.71", "C -1.66 -0.75 0.37", "H -2.02 -0.43 1.35", "H -1.60 -1.84 0.37", "H -2.42 -0.47 -0.37", "H 0.97 2.24 -0.19", "H -0.14 2.16 1.19", "H -0.76 2.36 -0.45", "C 1.31 -0.70 1.12", "H 1.07 -0.50 2.17", "H 1.40 -1.79 1.01", "H 2.29 -0.26 0.92", "H 1.30 -0.99 -1.59", "O 2.55 -1.84 -1.89", "H -2.27 1.55 -1.36", "O -0.16 -0.47 -5.77", "O 1.82 0.34 -3.80", "O -1.48 -1.85 -3.10", "O 0.91 -2.06 -3.89", "O -0.66 1.83 -3.25", "H 3.32 -1.80 -1.33", "O -2.27 0.20 -4.53", "H -3.78 0.03 -2.18", "O -3.04 1.58 -1.93", "O 1.99 2.94 -2.57", "H 1.82 -3.69 -2.14", "Hf 2.90 -1.50 -3.93", "H 2.51 3.69 -2.17", "O -4.29 -0.74 -2.56", "Hf -3.24 -1.78 -4.15", "Hf -0.37 -3.65 -3.64", "Hf -1.92 0.33 -6.64", "Hf -2.72 2.17 -3.86", "O 1.32 -4.42 -2.55"]}, "run_times": ["the ground state of a slab in VASP, in PBEsol and then r²SCAN and then HSE06, with its answer to a field (141 atoms): 2,963 s on 16 vCPUs (AMD EPYC).", "a core hole of a slab in VASP, in PBEsol and then r²SCAN and then HSE06, 4 runs (141 atoms): 2,020 to 2,730 s each on 16 vCPUs (AMD EPYC, Intel Xeon)."]}